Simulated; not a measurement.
{"formula": "LaZr4S8", "space_group": "R-3m", "property": "relaxed structure and formation energy", "method": {"name": "r²SCAN", "program": "dft", "known_error": "On compounds other than oxides and halides in our tests, it missed measured formation enthalpies by 0.06 eV per atom and volumes by 1.6% on average. Its competing phases and elements may have used any of our builds. Put on one zero, their energies agreed within 0.13 meV per atom in nine of ten, but about one magnetic run in fifty ended in another state."}, "notes": ["A learned potential took the relaxation's first steps, and DFT finished it. No distortion of lower symmetry was looked for, except any that an order of spins or orbitals brings, so the crystal may be unstable against one.", "The hull is built from a list of measured and predicted phases of these elements, in the same method. Most of those were relaxed by a learned potential and then loosely by DFT, which in a few left the potential's cell as it was.", "In our tests the cohesive energies of 22 transition metals missed by 0.4 eV per atom on average, and a compound carries its elements' errors in proportion.", "The states at the Fermi level are averaged over about 0.1 eV.", "A label such as Zr1 counts that element's sites, in the structure's order.", "Our list of phases has no other structure of this formula, so none was compared."], "structure": {"cell": {"a": 7.303, "c": 20.503}, "sites": [["La", "3a", 0, 0, 0], ["Zr", "3b", 0, 0, 0.5], ["Zr", "9d", 0.5, 0, 0.5], ["S", "6c", 0, 0, 0.238], ["S", "18h", 0.1642, 0.8358, 0.5745]], "relaxed_in": "r²SCAN", "before_relaxation": {"source": "a calculated one from the Alexandria database", "space_group": "R-3m", "cell": {"a": 7.302, "c": 20.607}, "sites": [["La", "3a", 0, 0, 0], ["Zr", "3b", 0, 0, 0.5], ["Zr", "9d", 0.5, 0, 0.5], ["S", "6c", 0, 0, 0.2384], ["S", "18h", 0.1642, 0.8358, 0.5751]]}}, "values": {"formation_energy_eV_per_atom": -1.972, "energy_above_hull_meV_per_atom": 21, "cohesive_energy_eV_per_atom": 5.84, "band_gap_eV": 0.0, "states_at_fermi_level_per_eV_per_atom": 0.3, "unenhanced_sommerfeld_coefficient_mJ_per_K2_per_mol_of_atoms": 0.72, "density_g_per_cm3": 4.0, "volume_Å3_per_atom": 24.28, "magnetic_order": "none", "dimensions_of_bonding": 3, "is_polar": false, "nearest_neighbours_Å": {"Zr–S": 2.57, "La–S": 2.85}, "neighbours": {"La": "6 S at 2.85 Å [LaS₆ octahedron, angles 81 to 99°]", "Zr1": "6 S at 2.58 Å [ZrS₆ octahedron]", "Zr2": "6 S (2 at 2.57 and 4 at 2.62 Å) [ZrS₆ octahedron]", "S1": "3 Zr at 2.57 Å", "S2": "3 Zr (1 at 2.58 and 2 at 2.62 Å) and 1 La at 2.85 Å"}, "shortest_distances_of_other_pairs_Å": {"Zr–Zr": 3.65}, "lowest_mixture_of_other_formulas": [{"formula": "Zr5S8", "space_group": "R-3m", "share_of_atoms": 0.5, "formation_energy_eV_per_atom": -1.854, "structure_is_by_analogy": true}, {"formula": "La2ZrS5", "space_group": "Pnma", "share_of_atoms": 0.308, "formation_energy_eV_per_atom": -2.297, "structure_is_from": "the Materials Project"}, {"formula": "Zr2S3", "space_group": "C2/m", "share_of_atoms": 0.192, "formation_energy_eV_per_atom": -1.866, "structure_is_by_analogy": true}], "energy_above_that_mixture_meV_per_atom": 21}, "notes_on_the_results": {"notes": ["Through its 6 S, La shares edges with 6 Zr, and corners with 6 Zr. Through its 6 S, Zr1 shares edges with 6 Zr, and corners with 6 La. Through its 6 S, Zr2 shares edges with 2 La and 6 Zr.", "The formation energy is relative to double hcp La, ω-Zr (lower in r²SCAN than its usual form) and orthorhombic S₈.", "The relaxed crystal is itself among the listed phases, one from Alexandria.", "No lower state came from starting with parallel or opposed spins."]}, "run_times": {"relaxation_and_ground_state": ["The learned potential PET-MAD, first guess at the structure, which DFT may not use (13 atoms): 8 s on 4 vCPUs (Intel Xeon).", "r²SCAN single point, 7 runs (13 atoms): from 11 s (100 k-points, light settings) to 25 s (320 k-points) on 4 vCPUs (AMD EPYC), summing to 2.1 min.", "r²SCAN single point, 4 runs (spin-polarised, light settings): from 8 s (13 atoms, 100 k-points) to 11 s (26 atoms, 50 k-points) on 16 vCPUs (AMD EPYC), summing to 37 s.", "r²SCAN relaxation (13 atoms, 5×5×5 k-mesh, 5 steps): 9 s on 16 vCPUs (AMD EPYC).", "r²SCAN single point with band energies (13 atoms, 196 k-points, bands at 101 k-points): 12 s on 16 vCPUs (AMD EPYC).", "Together these used 25 vCPU-minutes."]}}